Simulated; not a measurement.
{"formula": "Yb4Ni6Al23", "space_group": "C2/m", "property": "optical response and colour of a metal", "method": {"name": "r²SCAN", "program": "dft", "known_error": "In our tests on 21 metals, its reflectance near 633 nm missed the measured one by 4 percentage points in the median, but by 19 to 28 in copper, TiN and AuAl₂, and in an earlier test by 38 in VN."}, "notes": ["The spectrum is that of independent particles, without local fields or spin–orbit coupling. The free electrons' damping isn't calculated, but taken as 0.1 eV. The transitions between bands are smeared by 0.1 eV, and their lifetimes, which would smooth peaks and dips, are left out.", "A reflectance is a flat surface's at normal incidence, and the colour is that of its mirror reflection in daylight. They and ε are means over polarisations. The film is free-standing and has that mean ε, and the sunlight is AM1.5G. The sphere is far smaller than the wavelength, and a value for a range is a mean over photon energy. The dip is the lowest clear local minimum from 390 to 750 nm, and its place is only rough.", "Correlation, which makes the electrons of a narrow f band heavier, is left out, so the real plasma energies are probably lower. r²SCAN misplaces the f levels of Yb, so the transitions from or to them are unreliable.", "The lowest plasmon is taken as the first energy at which ε₁ rises through zero with an ε₂ under 2, or under 5 if that zero is sharp. The strongest peak of energy loss can lie far higher. Over 8 eV ε₁ often grazes zero, so the plasmon can be many eV wide, and another zero could have counted. Its energy hasn't been tested against measurement.", "The remaining notes are on the crystal's structure and ground state.", "r²SCAN binds trivalent Yb too weakly, by about 0.6 eV for each Yb atom beyond its usual error, and divalent YbCl₂ by 0.4, in our tests against measurement. It also puts Yb's filled 4f levels too high, which narrows the gap of a compound of divalent Yb or closes it."], "caution": "The crystal's structure or ground state is in some doubt; see the notes after the results.", "values": {"unscreened_plasma_energy_of_free_electrons_eV": 3.04, "least_unscreened_plasma_energy_over_polarisations_eV": 1.82, "polarisation_of_plasmon_and_onset": "in the direction in which the crystal conducts best", "lowest_plasmon_eV": 15.93, "interband_onset_eV": null, "reflectance_percent": {"450 nm": 58, "550 nm": 56, "633 nm": 58, "650 nm": 58}, "permittivity_at_633_nm": {"ε1": -0.72, "ε2": 26}, "dip_in_reflectance": {"wavelength_nm": 560, "reflectance_percent": 56}, "interband_ε2": {"0.5 eV": 87, "0.75 eV": 58, "1 eV": 41, "1.25 eV": 32, "1.5 eV": 31, "2 eV": 25, "3 eV": 21, "5 eV": 7.6}, "plasmonic_quality_−ε1/ε2_at_633_nm": 0.03, "colour_CIELAB": {"L*": 80, "a*": 1, "b*": -1, "C*": 2}, "sunlight_absorbed_by_an_opaque_piece_percent": 39, "daylight_through_a_10_nm_film_percent": 18, "width_of_hyperbolic_range_eV": 0.0, "absorption_of_a_small_sphere_in_water_um2_per_um3": {"400 to 700 nm": 11, "700 to 1350 nm": 4.3}, "mean_interband_ε2_from_800_to_2500_nm": 46}, "structure": {"cell": {"a": 15.766, "b": 4.049, "c": 18.008, "beta": 112.72}, "sites": [["Yb", "4i", 0.2637, 0, 0.7178], ["Yb", "4i", 0.4243, 0, 0.0927], ["Ni", "4i", 0.0069, 0, 0.635], ["Ni", "4i", 0.2284, 0, 0.8981], ["Ni", "4i", 0.3109, 0, 0.4334], ["Al", "2a", 0, 0, 0], ["Al", "4i", 0.08, 0, 0.1857], ["Al", "4i", 0.0903, 0, 0.5497], ["Al", "4i", 0.0922, 0, 0.7798], ["Al", "4i", 0.1448, 0, 0.3559], ["Al", "4i", 0.2014, 0, 0.0204], ["Al", "4i", 0.2555, 0, 0.5471], ["Al", "4i", 0.2719, 0, 0.1762], ["Al", "4i", 0.379, 0, 0.9051], ["Al", "4i", 0.39, 0, 0.3373], ["Al", "4i", 0.4321, 0, 0.5615], ["Al", "4i", 0.468, 0, 0.7202]], "relaxed_in": "r²SCAN", "starting_structure": "a measured one from the Crystallography Open Database"}, "ground_state": {"method": "r²SCAN", "program": "dft", "energy_above_hull_meV_per_atom": 0, "magnetic_order": "none"}, "notes_on_the_results": {"notes": ["The free electrons' plasma energy is 3.04 eV (4.3 along b, 2.5 at 9° from a and 1.8 nearly perpendicular to the ab plane). The plasmon is given for light polarised in the direction in which the crystal conducts best. That polarisation's ε₁ first rises through zero at 1.95 eV, but with an ε₂ of 22 that is too damped to count as a plasmon. The lowest zero that is sharp, or has little loss, is the plasmon at 15.93 eV.", "For light polarised in the direction in which the crystal conducts best, the ε₂ of the transitions between bands is already over 1 at 0.3 eV, the lowest energy that is looked at, so no onset is given. A clear window, in which it stays under 1 just above the plasmon, is looked for only where the plasmon lies under 5 eV.", "At 633 nm, by axis, ε is −3.3 + 30i at 50° from c, 0.03 + 22i along b and 1.1 + 25i at 27° from a. Depending on the polarisation, the reflectance runs from 55 to 62%, a contrast of 6 points by the unrounded values.", "The absorption of a small sphere of it in water has no strong, clear peak between 0.5 and 5 eV, but rises to 63 μm² per μm³ by 5 eV. The sphere's plasmon needs ε₁ near −3.5 and a small ε₂.", "From 0.3 eV, the lowest energy that is looked at, to 2.67 eV, ε₁ is negative for one polarisation and positive for another. But to count as hyperbolic it has to be larger in size than ε₂ in both, and no such range is 0.05 eV wide. Within that stretch it comes nearest at 1.25 eV, where ε is −8.2 + 27i along b and 9.8 + 34i at 55° from a.", "The remaining notes are on the crystal's structure and ground state.", "Spin–orbit coupling takes the ground state's density of states at the Fermi level from 0.31 to 0.57 per eV per atom. So large a change may come from a sharp peak, and is then unreliable."]}, "run_times": {"this_property": ["r²SCAN single point with independent-particle optics (33 atoms, 144 k-points, 347 bands, k·p interpolation between the k-points): 4.0 min on 16 vCPUs (AMD EPYC)."]}}